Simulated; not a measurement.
{"material": "HfO2 with Ce on 6.25% of the cation sites, as a (001) film at 0% biaxial strain", "series": ["Fluorite oxides with 2 Ce on cation sites, in a cell of 32 formula units, as a (001) film at 0% strain: the host changes", "HfO2 with 2 X on cation sites, in a cell of 32 formula units, as a (001) film at 0% strain: the element X changes", "HfO2 with n Ce on cation sites, in a cell of 32 formula units, as a (001) film at 0% strain: the number n changes", "HfO2 with 2 Ce on cation sites, in a cell of 32 formula units, as a (001) film: the strain changes"], "method": "Plane-wave PAW DFT in our DFT code, with static nuclei, in a neutral periodic cell of 32 formula units, Hf30Ce2O64. Structures were searched with the learned potential PET-MAD, which also proposed the steps, and relaxed on r²SCAN+rVV10's forces at the k-point (¼, ¼, ¼). Values in r²SCAN, PBEsol and LDA are each relaxed again in that functional, on its own lattice, and HSE06's are single points on the r²SCAN+rVV10 structures. Energies, gaps and charges are taken on four k-points that include Γ, after a search for lower electronic states, which also tries spin in the main method, and in the others if the gap is narrow. A gap is between the last filled and the first empty level there, a defect's included. The smooth cutoff is centred at 570 eV, or 510 eV in HSE06. The film is a bulk cell with no surfaces, whose plane is held at this strain from the same composition's stress-free polar phase (positive is tensile). It can stretch and shear out of that plane. The polar phase's long axis is a, its polar and spacer layers alternate along b, and its polar axis is c. Space groups are those of the pure oxides. Each phase was tested for a plateau by relaxing its atoms further, towards 0.001 eV/Å, and then its cell if they moved, and any fall of over 0.5 meV per formula unit was kept. The cations are in one fixed quasi-random arrangement. Coordinations are Hoppe's effective ones, with their weighted bond lengths. The search for the tetragonal phase leans against forms in which Hf and Zr lose their eighth bond, and of two searches for a sevenfold phase, one that keeps it whole is preferred to one that half collapses. Each rival phase is clamped to the same plane, in the lowest of the orientations that fit it best. The polar phase has the film's named orientation, and is listed again in its own lowest one, which is the fair match for its rivals. Lattices are in the first one's axes. The orientations that are tried follow the pure phase's shape and symmetry, so with dopants or vacancies an untried one can lie lower. The other methods keep the main one's orientations, which needn't be their lowest, as the functionals differ in how far they favour a denser one. A phase that wasn't found may last in an orientation that fits less well. Two cells' levels are lined up by the mean electrostatic potential at their O atoms. There is no vibrational, surface or interface energy.", "known_errors": ["The checks against measurements give mean differences, for r²SCAN+rVV10 unless another method is named. Our marks were set beforehand. A value's is in brackets, and changes between compositions or stresses have to be within 50% of their size, with 80% going the right way.", "The polar phase's lattice constants, against measured ones of HfO2 with Ce, Y or Zr and of ZrO2: 0.6% off on 16 values (mark 1%). This met our marks.", "The HSE06 gap, against a film of Hf0.5Zr0.5O2: 6% too high on 1 value (mark 10%). This met our marks.", "The tetragonal phase's energy over the monoclinic's at 0 K, against the heats of that change in hot HfO2 and ZrO2: 28% too high on 2 values (mark 30%); the change is 98% off. This missed our marks.", "Whether the dopants with which one lab found a high remanent polarisation (Y, La, Sr, Ba, Nd, Sm and Er) favour polar over monoclinic HfO2, at 6.25%, more than those with a low one (Al, Ga, In, Mg, Co and Ni): 42 of 42 pairs go the right way. This met our marks. The order within either group wasn't tested.", "Which way HfO2's phases move with more Y, Sr, Ba, Mg or Ce, against experiment: 5 of 6 go the right way. This met our marks. The wrong one is Mg's.", "Other dopants weren't checked, nor the effects of vacancies or strain.", "VASP's r²SCAN+rVV10 differs by 6% on 23 energies (of 36 meV per formula unit on average).", "In undoped crystals, on 33 energies (of 47 meV per formula unit on average), the differences from the RPA are 6% for r²SCAN+rVV10, 33% for r²SCAN, 13% for PBEsol, 35% for LDA and 50% for HSE06.", "A doped cell's stress-free phases are searched twice, the second time harder. So a lower form may remain.", "Another quasi-random arrangement of the dopants changed 84 energies between phases by 24% on average, and 28 meV per formula unit at most."], "energy_over_the_polar_phase_meV_per_formula_unit": {"monoclinic (P2₁/c)": {"r²SCAN+rVV10": -22.3, "r²SCAN": -37.1, "PBEsol": -38.9, "LDA": -27.6, "HSE06": -43.9, "methods_agree_on_the_sign": "yes"}, "antipolar orthorhombic (Pbca)": {"r²SCAN+rVV10": -13.4, "r²SCAN": -9.2, "PBEsol": -10.7, "LDA": -12.8, "HSE06": -6.5, "methods_agree_on_the_sign": "yes"}, "tetragonal (P4₂/nmc)": {"r²SCAN+rVV10": 71.8, "r²SCAN": 68.1, "PBEsol": 65.4, "LDA": 59.9, "HSE06": 68.0, "methods_agree_on_the_sign": "yes"}, "non-polar orthorhombic (Pbcn)": {"r²SCAN+rVV10": 81.1, "r²SCAN": 39.9, "PBEsol": 77.2, "HSE06": 10.2, "methods_agree_on_the_sign": "yes among these, but there is no value in LDA"}, "best-oriented polar": {"r²SCAN+rVV10": 0.0, "r²SCAN": 0.0, "PBEsol": 0.0, "LDA": 0.0, "HSE06": 0.0, "methods_agree_on_the_sign": "too close to tell"}}, "lowest_of_these": {"r²SCAN+rVV10": "monoclinic", "r²SCAN": "monoclinic", "PBEsol": "monoclinic", "LDA": "monoclinic", "HSE06": "monoclinic"}, "changes": {"from": "HfO2 with Ce on 6.25% of the cation sites, stress-free", "the monoclinic (P2₁/c) phase's energy over that of the polar phase in the film's named orientation, in meV per formula unit": {"r²SCAN+rVV10": 5.4, "r²SCAN": 8.5, "PBEsol": 6.5, "LDA": 5.2, "HSE06": 12.2, "methods_agree_on_the_sign": "yes"}, "the antipolar orthorhombic (Pbca) phase's energy over that of the polar phase in the film's named orientation, in meV per formula unit": {"r²SCAN+rVV10": 1.5, "r²SCAN": 1.9, "PBEsol": 1.4, "LDA": 1.1, "HSE06": 2.6, "methods_agree_on_the_sign": "too close to tell"}, "the tetragonal (P4₂/nmc) phase's energy over that of the polar phase in the film's named orientation, in meV per formula unit": {"r²SCAN+rVV10": 4.6, "r²SCAN": -1.6, "PBEsol": 5.2, "LDA": 9.1, "HSE06": 3.8, "methods_agree_on_the_sign": "too close to tell"}, "the non-polar orthorhombic (Pbcn) phase's energy over that of the polar phase in the film's named orientation, in meV per formula unit": {"r²SCAN+rVV10": 15.0, "r²SCAN": 17.1, "PBEsol": 13.9, "HSE06": 10.9, "methods_agree_on_the_sign": "yes among these, but there is no value in LDA"}, "the polar phase's gap, in eV": {"r²SCAN+rVV10": -0.01, "r²SCAN": 0.0, "PBEsol": -0.01, "LDA": 0.0, "HSE06": -0.01, "methods_agree_on_the_sign": "too close to tell"}, "the polar phase's last filled and first empty levels, in eV": {"HSE06": [0.0, -0.01]}}, "phases": {"polar orthorhombic (Pca2₁)": {"search": "PET-MAD relaxed 17 starts, of which 17 kept this phase, and r²SCAN+rVV10 refined 1.", "r²SCAN+rVV10": {"a_b_c_A": [5.252, 5.046, 5.073], "angles_deg": [89.7, 90.0, 90.0], "volume_per_cation_site_A3": 33.61, "by_element": {"Ce": {"coordination": 6.7, "bond_A": 2.261, "bader_charge_e": 2.41}, "Hf": {"coordination": 6.8, "bond_A": 2.134, "bader_charge_e": 2.73}, "O": {"coordination": 3.4, "bond_A": 2.138, "bader_charge_e": -1.36}}, "mean_anion_shifts_from_fluorite_A": {"tetragonal_along_a": 0.348, "polar_along_c": 0.279, "antipolar_along_c": 0.281}, "mean_stress_in_the_plane_GPa": 0.0, "rms_shift_from_the_pure_phase_A": 0.07}, "r²SCAN": {"a_b_c_A": [5.268, 5.058, 5.089], "angles_deg": [89.7, 90.0, 90.0]}, "PBEsol": {"a_b_c_A": [5.247, 5.045, 5.071], "angles_deg": [89.7, 90.0, 90.0]}, "LDA": {"a_b_c_A": [5.2, 5.006, 5.027], "angles_deg": [89.7, 90.0, 90.0]}, "gap_eV": {"r²SCAN+rVV10": 2.38, "r²SCAN": 2.34, "PBEsol": 2.09, "LDA": 2.16, "HSE06": 4.01}}, "monoclinic (P2₁/c)": {"search": "PET-MAD relaxed 20 starts, of which 20 kept this phase, and r²SCAN+rVV10 refined 4.", "r²SCAN+rVV10": {"a_b_c_A": [5.252, 5.046, 5.268], "angles_deg": [98.5, 90.0, 90.0], "volume_per_cation_site_A3": 34.51, "by_element": {"Ce": {"coordination": 6.7, "bond_A": 2.245, "bader_charge_e": 2.41}, "Hf": {"coordination": 6.7, "bond_A": 2.128, "bader_charge_e": 2.72}, "O": {"coordination": 3.4, "bond_A": 2.134, "bader_charge_e": -1.35}}, "mean_stress_in_the_plane_GPa": -0.9}, "r²SCAN": {"a_b_c_A": [5.268, 5.058, 5.301], "angles_deg": [98.7, 90.0, 90.0]}, "PBEsol": {"a_b_c_A": [5.247, 5.045, 5.284], "angles_deg": [98.9, 90.0, 90.0]}, "LDA": {"a_b_c_A": [5.2, 5.006, 5.231], "angles_deg": [98.8, 90.0, 90.0]}, "gap_eV": {"r²SCAN+rVV10": 2.54, "r²SCAN": 2.48, "PBEsol": 2.25, "LDA": 2.31, "HSE06": 4.17}, "last_filled_and_first_empty_levels'_shifts_from_the_polar_phase_eV": {"HSE06": [-0.05, 0.1]}}, "antipolar orthorhombic (Pbca)": {"search": "PET-MAD relaxed 18 starts, of which 18 kept this phase, and r²SCAN+rVV10 refined 2.", "r²SCAN+rVV10": {"a_b_c_A": [5.252, 5.046, 5.027], "volume_per_cation_site_A3": 33.31, "by_element": {"Ce": {"coordination": 6.8, "bond_A": 2.259, "bader_charge_e": 2.41}, "Hf": {"coordination": 6.9, "bond_A": 2.136, "bader_charge_e": 2.73}, "O": {"coordination": 3.4, "bond_A": 2.139, "bader_charge_e": -1.35}}, "mean_stress_in_the_plane_GPa": -0.6}, "r²SCAN": {"a_b_c_A": [5.268, 5.058, 5.04]}, "PBEsol": {"a_b_c_A": [5.247, 5.045, 5.027]}, "LDA": {"a_b_c_A": [5.2, 5.006, 4.986]}, "gap_eV": {"r²SCAN+rVV10": 2.55, "r²SCAN": 2.5, "PBEsol": 2.25, "LDA": 2.33, "HSE06": 4.17}, "last_filled_and_first_empty_levels'_shifts_from_the_polar_phase_eV": {"HSE06": [-0.12, 0.04]}}, "tetragonal (P4₂/nmc)": {"search": "PET-MAD relaxed 17 starts, of which 17 kept this phase, and r²SCAN+rVV10 refined 2.", "r²SCAN+rVV10": {"a_b_c_A": [5.252, 5.046, 5.071], "volume_per_cation_site_A3": 33.59, "by_element": {"Ce": {"coordination": 7.4, "bond_A": 2.29, "bader_charge_e": 2.42}, "Hf": {"coordination": 6.4, "bond_A": 2.134, "bader_charge_e": 2.74}, "O": {"coordination": 3.2, "bond_A": 2.143, "bader_charge_e": -1.36}}, "mean_stress_in_the_plane_GPa": 0.7, "rms_shift_from_the_pure_phase_A": 0.06, "share_of_Hf_and_Zr_with_eight_bonds_of_those_that_vacancies_allow": 1}, "r²SCAN": {"a_b_c_A": [5.268, 5.058, 5.114], "angles_deg": [90.0, 85.9, 90.0]}, "PBEsol": {"a_b_c_A": [5.247, 5.045, 5.066]}, "LDA": {"a_b_c_A": [5.2, 5.006, 5.021]}, "gap_eV": {"r²SCAN+rVV10": 2.71, "r²SCAN": 2.55, "PBEsol": 2.4, "LDA": 2.46, "HSE06": 4.23}, "last_filled_and_first_empty_levels'_shifts_from_the_polar_phase_eV": {"HSE06": [-0.18, 0.04]}}, "non-polar orthorhombic (Pbcn)": {"search": "PET-MAD relaxed 17 starts, of which 17 kept this phase, and r²SCAN+rVV10 refined 1.", "r²SCAN+rVV10": {"a_b_c_A": [5.252, 5.046, 5.612], "volume_per_cation_site_A3": 37.18, "by_element": {"Ce": {"coordination": 5.8, "bond_A": 2.242, "bader_charge_e": 2.44}, "Hf": {"coordination": 5.9, "bond_A": 2.093, "bader_charge_e": 2.74}, "O": {"coordination": 2.9, "bond_A": 2.099, "bader_charge_e": -1.36}}, "mean_stress_in_the_plane_GPa": 4.6}, "r²SCAN": {"a_b_c_A": [5.268, 5.058, 5.642]}, "PBEsol": {"a_b_c_A": [5.247, 5.045, 5.62]}, "gap_eV": {"r²SCAN+rVV10": 2.47, "r²SCAN": 2.4, "PBEsol": 2.21, "HSE06": 4.14}, "last_filled_and_first_empty_levels'_shifts_from_the_polar_phase_eV": {"HSE06": [-0.35, -0.22]}}, "best-oriented polar": {"search": "PET-MAD relaxed 18 starts, of which 18 kept this phase, and r²SCAN+rVV10 refined 2.", "r²SCAN+rVV10": {"a_b_c_A": [5.252, 5.046, 5.073], "angles_deg": [89.7, 90.0, 90.0], "volume_per_cation_site_A3": 33.61, "by_element": {"Ce": {"coordination": 6.7, "bond_A": 2.261, "bader_charge_e": 2.41}, "Hf": {"coordination": 6.8, "bond_A": 2.134, "bader_charge_e": 2.73}, "O": {"coordination": 3.4, "bond_A": 2.138, "bader_charge_e": -1.36}}, "mean_stress_in_the_plane_GPa": 0.0}, "r²SCAN": {"a_b_c_A": [5.268, 5.058, 5.089], "angles_deg": [89.7, 90.0, 90.0]}, "PBEsol": {"a_b_c_A": [5.247, 5.045, 5.071], "angles_deg": [89.7, 90.0, 90.0]}, "LDA": {"a_b_c_A": [5.2, 5.006, 5.027], "angles_deg": [89.7, 90.0, 90.0]}, "gap_eV": {"r²SCAN+rVV10": 2.38, "r²SCAN": 2.34, "PBEsol": 2.09, "LDA": 2.16, "HSE06": 4.01}, "last_filled_and_first_empty_levels'_shifts_from_the_polar_phase_eV": {"HSE06": [0.0, 0.0]}}}, "r²SCAN+rVV10_structure_of_the_polar_phase": {"cell_A": [[10.503, 0.0, 0.0], [0.0, 10.092, 0.0], [-0.003, 0.055, 10.146]], "fractional_positions": {"Ce": "0.0102 0.0007 0.0055; 0.2404 0.5025 0.2542", "Hf": "0.0158 0.0097 0.4998; 0.9818 0.2434 0.2525; 0.9825 0.2426 0.7511; 0.0151 0.5102 0.9977; 0.0138 0.5096 0.5038; 0.9830 0.7387 0.2515; 0.9841 0.7389 0.7456; 0.2376 0.0100 0.2537; 0.2334 0.0097 0.7480; 0.2664 0.2380 0.9947; 0.2666 0.2396 0.5025; 0.2336 0.5083 0.7508; 0.2684 0.7401 0.9998; 0.2672 0.7459 0.5033; 0.5170 0.0077 0.9979; 0.5175 0.0106 0.5000; 0.4856 0.2392 0.2467; 0.4841 0.2417 0.7501; 0.5162 0.5083 0.9983; 0.5163 0.5108 0.4998; 0.4862 0.7459 0.2500; 0.4838 0.7420 0.7499; 0.7340 0.0103 0.2496; 0.7332 0.0088 0.7486; 0.7639 0.2453 0.9999; 0.7663 0.2426 0.5001; 0.7327 0.5098 0.2502; 0.7326 0.5085 0.7476; 0.7647 0.7374 0.9972; 0.7658 0.7435 0.4997", "O": "0.1366 0.1468 0.1285; 0.1173 0.1478 0.3760; 0.1319 0.1455 0.6242; 0.1219 0.1500 0.8703; 0.0603 0.4090 0.1772; 0.1770 0.4083 0.4469; 0.0627 0.4141 0.6872; 0.1851 0.4123 0.9346; 0.1264 0.6537 0.1207; 0.1145 0.6487 0.3804; 0.1339 0.6451 0.6254; 0.1171 0.6436 0.8724; 0.0716 0.9106 0.2008; 0.1875 0.9166 0.4393; 0.0654 0.9109 0.6822; 0.1895 0.9065 0.9253; 0.3851 0.1004 0.1234; 0.3694 0.1095 0.3751; 0.3839 0.1067 0.6239; 0.3680 0.1031 0.8728; 0.3206 0.3290 0.1713; 0.4257 0.3495 0.4204; 0.3156 0.3387 0.6816; 0.4337 0.3399 0.9276; 0.3915 0.6134 0.1212; 0.3731 0.6165 0.3809; 0.3832 0.6058 0.6267; 0.3668 0.6049 0.8747; 0.3173 0.8407 0.1809; 0.4338 0.8466 0.4287; 0.3179 0.8408 0.6809; 0.4366 0.8389 0.9296; 0.6321 0.1456 0.1243; 0.6174 0.1467 0.3750; 0.6337 0.1459 0.6249; 0.6146 0.1444 0.8748; 0.5647 0.4114 0.1785; 0.6810 0.4108 0.4305; 0.5653 0.4100 0.6782; 0.6819 0.4109 0.9276; 0.6353 0.6456 0.1254; 0.6177 0.6470 0.3751; 0.6326 0.6458 0.6246; 0.6166 0.6445 0.8742; 0.5705 0.9110 0.1789; 0.6837 0.9114 0.4281; 0.5664 0.9109 0.6790; 0.6861 0.9101 0.9289; 0.8765 0.1148 0.1308; 0.8666 0.1061 0.3767; 0.8837 0.1065 0.6248; 0.8588 0.1133 0.8712; 0.8133 0.3432 0.1811; 0.9313 0.3424 0.4297; 0.8160 0.3419 0.6779; 0.9333 0.3392 0.9319; 0.8811 0.6057 0.1240; 0.8655 0.6072 0.3744; 0.8810 0.6063 0.6237; 0.8654 0.5998 0.8727; 0.8245 0.8482 0.1705; 0.9328 0.8405 0.4317; 0.8159 0.8407 0.6784; 0.9312 0.8265 0.9221"}}, "notes_on_the_results": {"doubts": ["Of the Hf and Zr that could have eight bonds in the tetragonal cell, fewer keep them in r²SCAN (27%) than in r²SCAN+rVV10 (100%). So that cell has distorted there, and part of the difference between the functionals is one of structure.", "In LDA, the Pbcn phase relaxed to a structure nearer to the monoclinic phase. It ended 0.11 Å rms from the pure monoclinic phase, with 0 atoms over 0.7 Å from its sites, and 17% of the way to the tetragonal phase."]}, "run_times": ["one phase's search with PET-MAD, and its r²SCAN+rVV10 relaxations in our DFT code, 10 runs (96 atoms): 197 to 519 s each on 4 vCPUs (AMD EPYC).", "tighter r²SCAN+rVV10 relaxations of the phases in our DFT code, 7 runs (96 atoms): 58 to 231 s each on 8 vCPUs (AMD EPYC, Intel Xeon).", "one phase's r²SCAN+rVV10 relaxations in our DFT code as a clamped film, with starts and steps from PET-MAD, 6 runs (96 atoms): 142 to 296 s each on 8 vCPUs (AMD EPYC, Intel Xeon).", "r²SCAN+rVV10 single points in our DFT code, with a search for lower electronic states and Bader charges (96 atoms): 2,268 s on 8 vCPUs (Intel Xeon).", "the phases, bands and saddle relaxed again in r²SCAN, in our DFT code, with steps from PET-MAD (96 atoms): 5,062 s on 8 vCPUs (Intel Xeon).", "tighter r²SCAN relaxations of the phases in our DFT code (96 atoms): 331 s on 8 vCPUs (AMD EPYC).", "r²SCAN single points in our DFT code, with a search for lower electronic states (96 atoms): 1,341 s on 8 vCPUs (Intel Xeon).", "the phases, bands and saddle relaxed again in PBEsol, in our DFT code, with steps from PET-MAD (96 atoms): 1,390 s on 8 vCPUs (Intel Xeon).", "tighter PBEsol relaxations of the phases in our DFT code (96 atoms): 255 s on 8 vCPUs (Intel Xeon).", "PBEsol single points in our DFT code, with a search for lower electronic states (96 atoms): 776 s on 8 vCPUs (Intel Xeon).", "the phases, bands and saddle relaxed again in LDA, in our DFT code, with steps from PET-MAD (96 atoms): 1,813 s on 8 vCPUs (Intel Xeon).", "tighter LDA relaxations of the phases in our DFT code (96 atoms): 190 s on 8 vCPUs (Intel Xeon).", "LDA single points in our DFT code, with a search for lower electronic states (96 atoms): 653 s on 8 vCPUs (Intel Xeon).", "HSE06 single points in our DFT code, with a search for lower electronic states (96 atoms): 7,977 s on 16 vCPUs (Intel Xeon)."]}